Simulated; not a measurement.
{"title": "A matched pair for the selective deposition of HfO₂: Hf(NO₃)₄, with AcOH as the inhibitor, on W(110) and on Si₃N₄", "precursor": "Hf(NO₃)₄ [tetrakis(nitrato)hafnium]", "inhibitor": "AcOH [acetic acid]", "co-reactant": "H₂O [water]", "series": ["Selective deposition: each precursor, after AcOH [acetic acid], on two surfaces. The first is bare W(110), and the second is amorphous Si₃N₄ with 4.3 NH₂ and 4.3 NH per nm²", "Selective deposition: Hf(NO₃)₄ [tetrakis(nitrato)hafnium], after each inhibitor, on two surfaces. The first is bare W(110), and the second is amorphous Si₃N₄ with 4.3 NH₂ and 4.3 NH per nm²"], "method": "Plane-wave PAW DFT, on periodic slabs. Learned potentials quenched any glass and proposed the poses and paths, and r²SCAN+rVV10 refined the lowest, so it gives the structures, bond lengths and charges. The other functionals' energies are single points on those structures, with hybrids only where the slab has a gap. A lower pose or path may exist, and only a few sorts of first reaction were searched. On a layer those were up to three sorts at what is left of the surface, and one attack on the inhibitor.", "known_errors": "Such calculations failed our test of whether they predict a measured selectivity. A kinetic rule, which we fixed beforehand, turned their energies into a call of growth on one surface, on the other, or with no selectivity. It was right for 22 of 50 published cases (44%), where always saying “no selectivity” is right for 25. Of the 25 selective cases it got 6 and had 3 backwards, and it called 9 of the other 25 selective. Where all the functionals agreed it was right for 19 of 38. On 24 further cases it got 11, as does that same guess. This tests the slabs, the energies and that rule together, and says nothing of any one energy's accuracy. The simpler comparisons of rates that are given here weren't tested themselves, and neither they nor the methods' agreement should be read as a forecast of whether or where a film grows. Each surface is one small, ideal patch, which is taken to stay as it is. A rate is that of the most reactive site that was found, however scarce, so a face with few such sites can seem as reactive as one with many. Steps, grain boundaries, dirt, later reactions, the precursor's decomposition in the gas and the growth of nuclei are left out, so a ratio of first steps' rates isn't a film's selectivity. This method's transition states missed our check against measurements: r²SCAN+rVV10 put 18 of 19, mostly of small molecules on silicon and metals, lower against the gas than experiments do, and was off by 0.38 eV on average (76% of their mean size, or 3.7 decades in a rate at 250 °C), and rev-vdW-DF2 by 0.30 eV (59%). A second check judged r²SCAN+rVV10's mean errors by pass marks that we fixed beforehand. Its measurements are mostly of small molecules, and its desorptions mostly of weakly bound ones, near 200 K. The 55 free-energy barriers to desorption from metals were 22% off, mostly too high, which passes, but is no better than guessing one value for all (rev-vdW-DF2 was 30% off, mostly too low, and misses). Without Au and Ag r²SCAN+rVV10's error is 32%, which would miss. The 31 on bare oxides and graphite were 18% off, which passes (rev-vdW-DF2 was 29% off, and misses). The 20 prefactors of desorption were 1.5 decades off, mostly too high, which only just passes, but is no better than guessing one value for all. The 16 free-energy barriers to a first reaction on metals were 26% off, mostly too low, which misses (rev-vdW-DF2 was 26% off, mostly too low, and misses). The 14 free-energy barriers to a layer's decomposition on metals were 51% off, mostly too high, which misses, and is no better than guessing one value for all (rev-vdW-DF2 was 50% off, and misses). The worst was four times too high, in a perfect layer that left its fragments no free site, and 3 more layers gave no value. The 10 chances that a precursor reacts at a collision were 4.2 decades off, too high in 8, which misses, and is no better than guessing one value for all (rev-vdW-DF2 was 4.0 decades off, too high in 8, and misses). About half of those references are our estimates from the dose that saturates a face, whereas the calculation is for its best site. The 12 chances that H₂ or CH₄ reacts at a collision with a metal were 1.6 decades off, too high in 12, which passes (rev-vdW-DF2 was 1.0 decades off, too high in 10, and passes). The 43 full layers' densities were 27% off, which misses. On metals the outcome was right for 42 of 43 molecules that react on heating, and 18 of 27 that leave whole, which misses. Another 5 of its slowest cases hadn't ended. No rate was checked for a precursor of Mo, Ru or Hf, on a native oxide, or for any precursor on a layer. The Si₃N₄ slab isn't in its lowest form. The values here count from the slab as it was prepared, unless they say otherwise.", "definitions": "Energies are electronic ones, in eV, with no zero-point term. A binding energy, a top and a reaction energy count from the surface and the molecule apart, and are negative where they lie lower. A reaction's top is its highest saddle, or what stands in for one, and its products may lie higher still. Its barrier is that top above the whole molecule's bound state, as it's given. No barrier was searched between that state and the gas or a path's start, so the desorption barrier is taken as the binding's size. A reaction's values are those of the site where its path was followed, and its product may lie lower at another. A table of the fastest reaction's rates takes each method's own fastest at each temperature. But on a layer each reaction's way in from the gas was followed too, and gives the top where it's the harder step. A layer's loss counts from the intact layer, with any co-reactant apart. It's that of one of the better-held molecules, so a weaker one may go sooner, and the last ones later. A method that has no value for it is given r²SCAN+rVV10's in the fates. Those and the uptakes are a freshly dosed layer's, before any co-reactant. A star marks what is bound to the surface, and ·H a molecule or ligand that has taken up a hydrogen.", "rates": {"about": "Rates are by transition-state theory, from each named method's energies on r²SCAN+rVV10's structures, with a value for each temperature. The spread is the range of the methods' logarithms. rev-vdW-DF2 and optB88-vdW are close kin, so their agreement shows little. Gases are ideal, with their translation, rigid rotation, symmetry number and spin. Calculated vibrations are r²SCAN+rVV10's harmonic ones, of the whole molecule and of the surface's light atoms that it engages. A small imaginary one counts as real, and any under 50 cm⁻¹ is raised to that. Estimated vibrations come from a rule of ours, which turns a gas's rigid motions into soft vibrations and is fitted to calculated ones, so their prefactors are only typical ones. On 919 calculated states, most of them outside that fit, it misses the free energy's thermal part by 12% on average (about 13-fold in a rate at 280 °C), and by far more with bulky ligands, so it's shifted to match a like calculated state where there is one. For a bulky precursor that is bonded or reacting on an insulator's layer, that shift instead comes from fits of ours to how tightly its structure is held, made on about 4,000 calculated states. With each face left out in turn, they miss those states' thermal part by 5% on average (about threefold in a rate at 250 °C). They're less sure in the most crowded states, and at a top that is no saddle. On a conductor's layer the same fits are used, and are less sure, since they were made on insulators. They're corrected there by half of their mean miss on the clean face, for that precursor or else for others. Every site is taken to cover 0.2 nm², to match the calculated one, to ignore its neighbours and to trap each molecule that strikes it while it's empty. Desorption follows from that by detailed balance. “At once” marks a constant over kT/h, about 10¹³ s⁻¹, where this theory fails and no spread is given. A reaction's rate is how fast an unreacted site is converted for good, if that were its only reaction. A product can fall back until its by-product leaves, or until a further step uses it up, which is assumed to take a second. Only the time that a site spends unreacted is counted, so a rate can exceed that step's. A layer's group that leaves as a molecule counts as lost only once it's in the gas. An H atom that splits off an arriving molecule on a metal is assumed not to return. The rate includes the wait for a molecule, so it can't exceed the collisions, and methods that all reach that limit may still differ on the barrier. Tunnelling, other conformers and a weakly bound molecule's free gliding are left out, so the spread isn't the whole error. These are single steps on an ideal face, and not rates of growth.", "celsius": [150, 250, 350], "pressures_Pa": {"precursor": 10, "inhibitor": 100, "co-reactant": 100}}, "surfaces": {"W(110)": {"is": "bare W(110)", "work_function_eV": {"r²SCAN+rVV10": 4.99}}, "Si₃N₄": {"is": "amorphous Si₃N₄ with 4.3 NH₂ and 4.3 NH per nm²", "note": "This is one patch of 1.2 nm² of one glass, whose sites differ from each other and from other patches'. Its top has tetrahedra that share an edge, which may be unusually reactive.", "slab's_band_edges_from_the_vacuum_eV": {"r²SCAN+rVV10": {"highest_filled": -4.53, "lowest_empty": -0.76}, "HSE06-D3(BJ)": {"highest_filled": -5.15, "lowest_empty": -0.75}}}}, "precursor_on_the_clean_surfaces": {"W(110)": {"doubts": ["Some of these results are doubtful; see the notes after them."], "whole_molecule": "No adsorbed state in which it stays whole is given.", "fastest_reaction_by_r²SCAN+rVV10_at_250_C": {"equation": "Hf(NO₃)₄ → HfN₃O₁₀* + O* + NO*, in which further bonds part too", "doubts": ["Some of these results are doubtful; see the notes after them."], "sort": "scission of its N–O bond", "bader_charge_of_the_gas's_atoms_at_its_end_e": -3.96, "reaction_energy_eV": {"r²SCAN+rVV10": -11.21, "rev-vdW-DF2": -10.42, "optB88-vdW": -10.83, "spread": "0.79 eV (7%)"}, "vibrations": "calculated", "notes_on_the_results": {"doubts": ["No barrier was found on the path to its product, so its rate is an upper limit.", "Bonds other than its own changed too, and the energies include that."]}}, "notes_on_the_results": {"doubts": ["No bound state of the whole molecule was found, as the poses that DFT relaxed reacted.", "The search for poses also met a reacted state (Hf(NO₃)₄ → HfN₃O₇* + NO* + O* + O* + O* + O*) at about -26.1 eV in r²SCAN+rVV10, below the bound molecule and every product on the surface that is given. No path to it is given, so the molecule may be held more firmly than these values and rates suggest."]}}, "Si₃N₄": {"cell": "1.16 nm², 105 atoms before the gas, 1×1 k-points and 540 eV", "whole_molecule": {"held_by": "1 bond between its Hf and the face's N and 4 hydrogen bonds between its O and the face's H", "shortest_distances_Å": {"its Hf to the face's N": 2.28, "its O to the face's H": 2.08}, "its_most_stretched_bond": "Hf–O, by 6%", "bader_charge_of_the_bound_molecule_e": -0.22, "binding_energy_eV": {"r²SCAN+rVV10": -1.89, "rev-vdW-DF2": -1.59, "optB88-vdW": -1.9, "HSE06-D3(BJ)": -1.85, "ωB97M-V": -1.97, "spread": "0.38 eV (20%)"}, "vibrations": "calculated", "desorption": {"log10_prefactor_per_second_at_250_C": 19.7, "log10_rate_constant_per_second": {"r²SCAN+rVV10": [-1.4, 2.7, 5.4], "rev-vdW-DF2": [2.2, 5.5, 7.8], "optB88-vdW": [-1.5, 2.6, 5.3], "HSE06-D3(BJ)": [-1.0, 3.0, 5.7], "ωB97M-V": [-2.4, 1.9, 4.7], "spread": [3.6, 3.1]}}}, "fastest_reaction_by_r²SCAN+rVV10_at_250_C": {"equation": "N–H* + Hf(NO₃)₄ → N–Hf(NO₃)₃* + HNO₃", "doubts": ["Some of these results are doubtful; see the notes after them."], "sort": "exchange of its NO₃ with the face's N–H", "lengths_at_its_top_Å": {"N–H, parting": 1.46, "H–O, forming": 1.1, "Hf–N, forming": 2.18}, "reaction_energy_with_the_by_product_in_the_gas_eV": {"r²SCAN+rVV10": -0.31, "rev-vdW-DF2": -0.24, "optB88-vdW": -0.39, "HSE06-D3(BJ)": -0.47, "ωB97M-V": -0.38, "spread": "0.23 eV (74%)"}, "desorption_barrier_of_the_by_product_eV": {"r²SCAN+rVV10": 0.54, "rev-vdW-DF2": 0.4, "optB88-vdW": 0.52, "HSE06-D3(BJ)": 0.42, "ωB97M-V": 0.53, "spread": "0.14 eV (26%)"}, "vibrations": "calculated", "log10_prefactor_per_second_at_250_C": 12.2, "notes_on_the_results": {"doubts": ["On its path the molecule comes near its periodic image, so the values include that contact."]}}}}, "inhibitor_on_the_clean_surfaces": {"W(110)": {"doubts": ["Some of these results are doubtful; see the notes after them."], "whole_molecule": {"held_by": "1 bond between its C and the face's W and 3 bonds between its O and the face's W", "shortest_distances_Å": {"its C to the face's W": 2.2, "its O to the face's W": 2.11}, "its_most_stretched_bond": "C–O, by 21%", "bader_charge_of_the_bound_molecule_e": -1.06, "binding_energy_eV": {"r²SCAN+rVV10": -2.12, "rev-vdW-DF2": -1.82, "optB88-vdW": -1.83, "spread": "0.30 eV (14%)"}, "vibrations": "calculated", "desorption": {"log10_prefactor_per_second_at_250_C": 18.9, "log10_rate_constant_per_second": {"r²SCAN+rVV10": [-5.9, -1.2, 2.0], "rev-vdW-DF2": [-2.4, 4.5], "optB88-vdW": [-2.5, 1.6, 4.4]}}}, "fastest_reaction_by_r²SCAN+rVV10_at_250_C": {"equation": "AcOH → OAc* + H*, by O–H scission", "sort": "scission of its O–H bond", "lengths_at_its_top_Å": {"O–H, parting": 1.28}, "bader_charge_of_the_gas's_atoms_at_its_end_e": -1.18, "vibrations": "calculated and estimated", "log10_prefactor_per_second_at_250_C": 15.1}, "other_reactions": [{"equation": "AcOH → C₂H₃O₂* + H*, by C–H scission", "doubts": ["Some of these results are doubtful; see the notes after them."], "notes_on_the_results": {"doubts": ["Its reaction energy is that of a lower form of the product, to which no way was calculated."]}}], "notes_on_the_results": {"doubts": ["The bound molecule has a bond far longer than in the gas (C–O, by 21%), so it's only loosely called whole."]}}, "Si₃N₄": {"cell": "1.16 nm², 105 atoms before the gas, 1×1 k-points and 540 eV", "whole_molecule": {"held_by": "1 hydrogen bond between its H and the face's N and 2 hydrogen bonds between its O and the face's H", "shortest_distances_Å": {"its H to the face's N": 1.56, "its O to the face's H": 1.89}, "its_most_stretched_bond": "O–H, by 8%", "bader_charge_of_the_bound_molecule_e": -0.1, "binding_energy_eV": {"r²SCAN+rVV10": -1.02, "rev-vdW-DF2": -0.93, "optB88-vdW": -1.04, "HSE06-D3(BJ)": -1.05, "ωB97M-V": -0.95, "spread": "0.12 eV (12%)"}, "vibrations": "calculated", "desorption": {"log10_prefactor_per_second_at_250_C": 18.2, "log10_rate_constant_per_second": {"r²SCAN+rVV10": [6.9, 9.0, 10.5], "rev-vdW-DF2": [7.9, 9.9, 11.2], "optB88-vdW": [6.6, 8.9, 10.3], "HSE06-D3(BJ)": [6.5, 8.8, 10.3], "ωB97M-V": [7.8, 9.8, 11.1], "spread": [1.4, 1.1, 0.9]}}}, "fastest_reaction_by_r²SCAN+rVV10_at_250_C": {"equation": "NH₂* + AcOH → OAc* + NH₃", "doubts": ["Some of these results are doubtful; see the notes after them."], "sort": "condensation of its O–H with the face's N–H group", "lengths_at_its_top_Å": {"O–H, parting": 1.55, "H–N, forming": 1.07, "Si–O, forming": 2.17}, "reaction_energy_with_the_by_product_in_the_gas_eV": {"r²SCAN+rVV10": -0.68, "rev-vdW-DF2": -0.58, "optB88-vdW": -0.68, "HSE06-D3(BJ)": -0.63, "ωB97M-V": -0.69, "spread": "0.11 eV (16%)"}, "desorption_barrier_of_the_by_product_eV": {"r²SCAN+rVV10": 0.33, "rev-vdW-DF2": 0.28, "optB88-vdW": 0.34, "HSE06-D3(BJ)": 0.29, "ωB97M-V": 0.34, "spread": "0.06 eV (18%)"}, "vibrations": "calculated and estimated", "log10_prefactor_per_second_at_250_C": 13.3, "notes_on_the_results": {"doubts": ["Its top has no imaginary vibration among the atoms that were moved, so it's very flat, or needs more of the face to move."]}}, "other_reactions": [{"equation": "AcOH → OAc* + H*, by O–H scission, opening one of the face's Si–N bonds", "notes_on_the_results": {"doubts": ["At 250 °C its product mostly falls back."]}}]}}, "inhibitor_layers": {"W(110)": {"molecules_in_the_cell": 11, "molecules_per_nm2": 7.4, "height_Å": 4.7, "bonds_to_the_face": {"O–W": {"for_each_molecule": 1.9, "mean_Å": 2.08}}, "share_of_the_face_hidden_from_above": 0.98, "widest_opening_from_above_Å": 0.5, "widest_opening_with_one_missing_Å": 0.9, "energy_of_adding_the_first_eV": {"r²SCAN+rVV10": -2.27, "rev-vdW-DF2": -2.1, "optB88-vdW": -2.2, "spread": "0.17 eV (7%)"}, "loss_by_heat": {"equation": "C₂H₃O₂* → C₂H₃O* + O*", "doubts": ["An acid's layer on a metal may also decompose by C–H scission, which wasn't searched, and so may go far sooner than this.", "Some of these results are doubtful; see the notes after them."], "reaction_energy_eV": {"r²SCAN+rVV10": 2.0, "rev-vdW-DF2": 1.94, "optB88-vdW": 1.96, "spread": "0.06 eV (3%)"}, "vibrations": "calculated and estimated", "log10_rate_of_crossing_its_top_per_molecule_per_second": {"r²SCAN+rVV10": [-12.4, -7.5, -4.1], "rev-vdW-DF2": [-11.5, -6.8, -3.5], "optB88-vdW": [-12.0, -7.2, -3.9], "spread": [0.9, 0.7, 0.6]}, "notes_on_the_results": {"doubts": ["By r²SCAN+rVV10 at 250 °C its product mostly falls back, so its rate of crossing is an upper limit on its decomposing by this path.", "In C₂H₃O₂* → C₂H₃O* + O* nothing was followed to the gas. Its products lie where the path ended, which may be far above their lowest places. So the molecule may decompose nearly as fast as it crosses that top.", "The layer is crowded, in that its weakest molecule gains 1.5 eV less than a lone one in r²SCAN+rVV10. Any one molecule's loss can relieve that, so a fast loss may only thin the layer."]}}, "loss_by_H₂O": {"equation": "C₂H₃O₂* + H₂O → AcOH + OH*", "doubts": ["Some of these results are doubtful; see the notes after them."], "reaction_energy_with_the_by_product_in_the_gas_eV": {"r²SCAN+rVV10": 1.15, "optB88-vdW": 1.14}, "the_same_with_the_product_settled_to_a_lower_form_which_the_rates_do_not_use_eV": {"r²SCAN+rVV10": 0.74, "rev-vdW-DF2": 0.55, "optB88-vdW": 0.64, "spread": "0.19 eV (26%)"}, "vibrations": "calculated", "log10_rate_per_molecule_per_second": {"r²SCAN+rVV10": [-23.5, -18.8, -15.6], "rev-vdW-DF2": [-25.2, -20.2, -16.8], "optB88-vdW": [-25.2, -20.1, -16.7], "spread": [1.4, 1.2]}, "notes_on_the_results": {"doubts": ["Its saddle is DFT's version of a proposed path's top, and wasn't joined to the reactants and the product, so a higher one may lie on the way.", "The layer is crowded, in that its weakest molecule gains 1.5 eV less than a lone one in r²SCAN+rVV10. Any one molecule's loss can relieve that, so a fast loss may only thin the layer."]}}}, "Si₃N₄": {"form": "a layer of C₂H₃O₂ from AcOH, held by O–Si bonds, in place of some of the face's NH₂ (AcOH + NH₂* → C₂H₃O₂* + NH₃)", "molecules_in_the_cell": 5, "molecules_per_nm2": 4.3, "height_Å": 2.9, "bonds_to_the_face": {"O–Si": {"for_each_molecule": 1.0, "mean_Å": 1.67}}, "hydrogen_bonds": {"the face's N–H to its O": {"for_each_molecule": 0.6, "mean_Å": 2.16}}, "share_of_the_face_hidden_from_above": 0.73, "widest_opening_from_above_Å": 3.4, "widest_opening_with_one_missing_Å": 3.4, "face's_protons_left_in_the_cell": {"N–H": 5}, "energy_of_adding_the_first_eV": {"r²SCAN+rVV10": -0.74, "rev-vdW-DF2": -0.68, "optB88-vdW": -0.79, "HSE06-D3(BJ)": -0.7, "ωB97M-V": -0.77, "spread": "0.11 eV (15%)"}, "loss_by_heat": {"equation": "C₂H₃O₂* + H* → AcOH", "doubts": ["Some of these results are doubtful; see the notes after them."], "note": "In r²SCAN+rVV10 its top is crossed far faster than this, and the rate is set by the escape of what leaves.", "reaction_energy_with_the_by_product_adsorbed_eV": {"r²SCAN+rVV10": 1.95, "rev-vdW-DF2": 1.85, "optB88-vdW": 1.94, "HSE06-D3(BJ)": 1.97, "ωB97M-V": 2.05, "spread": "0.20 eV (10%)"}, "reaction_energy_with_the_by_product_in_the_gas_eV": {"r²SCAN+rVV10": 4.13, "rev-vdW-DF2": 3.84, "optB88-vdW": 4.05, "HSE06-D3(BJ)": 4.16, "ωB97M-V": 4.24, "spread": "0.40 eV (10%)"}, "vibrations": "calculated", "log10_rate_per_molecule_per_second": {"r²SCAN+rVV10": [-30.1, -20.9, -14.6], "rev-vdW-DF2": [-26.7, -18.1, -12.3], "optB88-vdW": [-29.2, -20.1, -14.0], "HSE06-D3(BJ)": [-30.4, -21.1, -14.9], "ωB97M-V": [-31.4, -21.9, -15.5], "spread": [4.7, 3.8, 3.2]}, "notes_on_the_results": {"doubts": ["One of its bonds parts where no saddle was located, so its saddle is that of another stage.", "Its saddle is very loose, or another motion's.", "The layer is crowded, in that its weakest molecule gains 0.3 eV less than a lone one in r²SCAN+rVV10. Any one molecule's loss can relieve that, so a fast loss may only thin the layer."]}}, "loss_by_H₂O": {"equation": "C₂H₃O₂* + H₂O → AcOH + OH*", "doubts": ["Some of these results are doubtful; see the notes after them."], "reaction_energy_with_the_by_product_in_the_gas_eV": {"r²SCAN+rVV10": -0.06, "rev-vdW-DF2": -0.08, "optB88-vdW": 0.02, "HSE06-D3(BJ)": -0.05, "ωB97M-V": 0.03, "spread": "0.11 eV"}, "vibrations": "calculated", "log10_rate_per_molecule_per_second": {"r²SCAN+rVV10": [-3.3, -2.5, -2.0], "rev-vdW-DF2": [-3.9, -3.0, -2.4], "optB88-vdW": [-3.5, -2.7, -2.1], "HSE06-D3(BJ)": [-5.0, -3.9, -3.1], "ωB97M-V": [-4.0, -3.1, -2.5], "spread": [1.4, 1.1]}, "notes_on_the_results": {"doubts": ["One of its bonds parts where no saddle was located, so its saddle is that of another stage.", "The layer is crowded, in that its weakest molecule gains 0.3 eV less than a lone one in r²SCAN+rVV10. Any one molecule's loss can relieve that, so a fast loss may only thin the layer."]}}}}, "precursor_on_a_full_layer": {"W(110)": {"cell": "1.48 nm², with 161 atoms in the slab and its layer, 2×2 k-points and a cutoff of 540 eV", "doubts": ["Some of these results are doubtful; see the notes after them."], "whole_molecule": {"held_by": "the charge that it has traded with the surface, with no bond or hydrogen bond, going by distances", "shortest_distances_Å": {"its O to an inhibitor's H": 2.51}, "height_of_its_Hf_above_the_undisturbed_layer's_highest_heavy_atom_Å": 4.1, "bader_charge_of_the_bound_molecule_e": -0.49, "binding_energy_eV": {"r²SCAN+rVV10": -0.93, "rev-vdW-DF2": -0.89}, "vibrations": "estimated", "desorption": {"log10_prefactor_per_second_at_250_C": 17.7, "log10_rate_constant_per_second": {"r²SCAN+rVV10": [7.9, 9.8, 11.0], "rev-vdW-DF2": [8.3, 10.1, 11.3], "optB88-vdW": [5.6, 7.9, 9.4], "spread": [2.7, 2.2, 1.9]}}}, "fastest_reaction_by_r²SCAN+rVV10_at_250_C": {"doubts": ["Some of these results are doubtful; see the notes after them."], "sort": "scission of its N–O bond", "reaction_energy_eV": {"r²SCAN+rVV10": -2.77, "rev-vdW-DF2": -2.08, "optB88-vdW": -2.51, "spread": "0.69 eV (25%)"}, "vibrations": "estimated", "log10_prefactor_per_second_at_250_C": 9.7, "notes_on_the_results": {"doubts": ["A constrained structure stands in for its transition state, so its rate is rough.", "Its top is a structure with the precursor's bonds to the surface held as at the start of the learned potential's path, which was the highest point on its way in. That top, and so the barrier, are those of getting in between the inhibitors, and not of the change in bonds.", "The search moved inhibitors by up to 2.1 Å across the face, and the energies include that. No barrier to those moves was calculated, so the layer may block more than this shows.", "Other bonds changed too, or an inhibitor was pushed up, and the energies include that."]}}, "notes_on_the_results": {"doubts": ["The bound precursor is partly or wholly an ion, with no bond to the face or the layer. Such ions repel, so this binding holds only for about one to a cell, and doesn't show that they would fill the sites. No hybrid checked that transfer of charge, which semilocal functionals tend to overstate."]}}, "Si₃N₄": {"cell": "1.16 nm², with 125 atoms in the slab and its layer, 1×1 k-points and a cutoff of 540 eV", "whole_molecule": {"held_by": "bonding of its Hf to an inhibitor's O", "shortest_distances_Å": {"its Hf to an inhibitor's O": 2.18}, "height_of_its_Hf_above_the_undisturbed_layer's_highest_heavy_atom_Å": 1.4, "bader_charge_of_the_bound_molecule_e": -0.12, "binding_energy_eV": {"r²SCAN+rVV10": -1.35, "rev-vdW-DF2": -1.1, "optB88-vdW": -1.41, "HSE06-D3(BJ)": -1.16, "ωB97M-V": -1.38, "spread": "0.31 eV (23%)"}, "vibrations": "estimated", "desorption": {"log10_prefactor_per_second_at_250_C": 19.2, "log10_rate_constant_per_second": {"r²SCAN+rVV10": [4.5, 7.3, 9.2], "rev-vdW-DF2": [7.5, 9.7, 11.2], "optB88-vdW": [3.7, 6.7, 8.7], "HSE06-D3(BJ)": [6.7, 9.1, 10.7], "ωB97M-V": [4.2, 7.0, 9.0], "spread": [3.8, 3.0, 2.5]}}}}}, "precursor_on_a_layer_with_one_molecule_missing": {"W(110)": {"cell": "1.48 nm², with 154 atoms in the slab and its layer, 2×2 k-points and a cutoff of 540 eV", "doubts": ["Some of these results are doubtful; see the notes after them."], "not_searched": ["The products of an attack at the O that anchors the inhibitor, with a ligand going to the face's W didn't keep their bonds as DFT relaxed them."], "whole_molecule": {"held_by": "the charge that it has traded with the surface, with no bond or hydrogen bond, going by distances", "shortest_distances_Å": {"its O to an inhibitor's H": 2.48}, "height_of_its_Hf_above_the_undisturbed_layer's_highest_heavy_atom_Å": 3.9, "bader_charge_of_the_bound_molecule_e": -0.56, "binding_energy_eV": {"r²SCAN+rVV10": -1.07, "rev-vdW-DF2": -1.04, "optB88-vdW": -1.27, "spread": "0.23 eV (21%)"}, "vibrations": "estimated", "desorption": {"log10_prefactor_per_second_at_250_C": 17.7, "log10_rate_constant_per_second": {"r²SCAN+rVV10": [6.2, 8.4, 9.9], "rev-vdW-DF2": [6.6, 8.7, 10.1], "optB88-vdW": [3.9, 6.5, 8.3], "spread": [2.7, 2.2, 1.8]}}}, "fastest_reaction_by_r²SCAN+rVV10_at_250_C": {"equation": "Hf(NO₃)₄ → HfN₄O₁₂*, with its ring open, where the product has changes beyond this equation (1 O parted from the Hf)", "doubts": ["Some of these results are doubtful; see the notes after them."], "sort": "scission of its N–O bond", "lengths_at_its_top_Å": {"N–O, parting": 1.35}, "reaction_energy_eV": {"r²SCAN+rVV10": -2.59, "rev-vdW-DF2": -2.18, "optB88-vdW": -2.66, "spread": "0.48 eV (19%)"}, "vibrations": "estimated", "notes_on_the_results": {"doubts": ["Its saddle wasn't followed down to the reactants and the products.", "The search moved inhibitors by up to 2.0 Å across the face, and the energies include that. No barrier to those moves was calculated, so the layer may block more than this shows."]}}, "notes_on_the_results": {"doubts": ["The bound precursor is partly or wholly an ion, with no bond to the face or the layer. Such ions repel, so this binding holds only for about one to a cell, and doesn't show that they would fill the sites. No hybrid checked that transfer of charge, which semilocal functionals tend to overstate."]}}, "Si₃N₄": {"cell": "1.16 nm², with 121 atoms in the slab and its layer, 1×1 k-points and a cutoff of 540 eV", "whole_molecule": {"held_by": "bonding of its Hf to the face's N, bonding of its Hf to an inhibitor's O, bonding of its O to the face's Si and hydrogen bonding of its O to the face's H", "shortest_distances_Å": {"its O to the face's Si": 2.08, "its Hf to an inhibitor's O": 2.21, "its Hf to the face's N": 2.28}, "height_of_its_Hf_above_the_undisturbed_layer's_highest_heavy_atom_Å": -0.6, "bader_charge_of_the_bound_molecule_e": -0.27, "binding_energy_eV": {"r²SCAN+rVV10": -1.47, "rev-vdW-DF2": -1.07, "optB88-vdW": -1.51, "HSE06-D3(BJ)": -1.15, "ωB97M-V": -1.62, "spread": "0.55 eV (37%)"}, "vibrations": "estimated", "desorption": {"log10_prefactor_per_second_at_250_C": 20.6, "log10_rate_constant_per_second": {"r²SCAN+rVV10": [4.5, 7.6, 9.7], "rev-vdW-DF2": [9.3, 11.5, 12.9], "optB88-vdW": [4.1, 7.3, 9.4], "HSE06-D3(BJ)": [8.3, 10.7, 12.3], "ωB97M-V": [2.8, 6.2, 8.5], "spread": [6.5, 5.3, 4.4]}}}, "fastest_reaction_by_r²SCAN+rVV10_at_250_C": {"equation": "N–H* + Hf(NO₃)₄ → N–Hf(NO₃)₃* + HNO₃", "sort": "exchange of its NO₃ with the face's N–H", "lengths_at_its_top_Å": {"N–H, parting": 1.47, "H–O, forming": 1.12, "Hf–N, forming": 2.21}, "reaction_energy_with_the_by_product_in_the_gas_eV": {"r²SCAN+rVV10": -0.28, "rev-vdW-DF2": -0.1, "optB88-vdW": -0.4, "HSE06-D3(BJ)": -0.24, "ωB97M-V": -0.36, "spread": "0.30 eV (107%)"}, "desorption_barrier_of_the_by_product_eV": {"r²SCAN+rVV10": 0.64, "rev-vdW-DF2": 0.49, "optB88-vdW": 0.64, "HSE06-D3(BJ)": 0.47, "ωB97M-V": 0.65, "spread": "0.18 eV (28%)"}, "vibrations": "calculated and estimated", "log10_prefactor_per_second_at_250_C": 13.3}}}, "comparison": {"about": "These are calculated steps on ideal slabs, and no forecast of whether or where a film grows, even where the methods agree. A rule that we built on such steps called 22 of 50 published cases of selective deposition rightly (44%), where always saying “no selectivity” gets 25. What follows comes from the same states as the rates above. The precursor's uptake is how often an empty site gains it for at least a second. Where the bound molecule stays that long, every collision is assumed to count, less any that a calculated saddle before that state turns back. Otherwise it's the collisions times the chance of its likeliest reaction that leaves its central atom there. It has a range where a product can fall back or carry that atom off, or where the whole molecule, if it ignored its neighbours, would fill most sites but leaves within a second, as the further step that uses that state up takes a second or no time. Where r²SCAN+rVV10 has a by-product leave within that second, its calculated exit is the further step, and gives no range. By our own criterion the inhibitor stays where a lone molecule takes the layer's form within 100 s at 100 Pa, and then can't return to the gas within a second. A form that loses an H to a metal, or an acidic one to a bare metallic nitride's N or a metal's adsorbed O (whose hop to the metal is assumed), stays instead unless it's over 0.2 eV uphill in free energy, with that H adsorbed or gone as H₂ at 0.1 Pa, and always where we lack the H's energy. The layer is then taken to be complete, unless heat removes one of its molecules, or takes one over the top of a scission on a metal (other than a β hydrogen's), within a second, which may only thin it, and the precursor then has no rate. Nor has it where a form that wouldn't last crosses such a top, or loses one of two fragments other than H, sooner than it returns to the gas. Otherwise, where no form stays the surface is taken to be clean, though a few molecules may still break there, and where only another form does, whose layer wasn't calculated, the precursor has no rate. A layer is full by our own cut-off on what a further molecule gains, and a missing molecule's site is as it was before the inhibitor came. Further bonds, cross-links and reactions of a molecule's leftover ligands are left out, and only a few sorts of loss were searched. A form that has given off a by-product is assumed not to return, though on a hydroxylated oxide it might, by taking a neighbouring OH's proton.", "the_inhibitor's_fate": {"W(110)": {"note": "These leave out a possible way of decomposing, which wasn't searched.", "r²SCAN+rVV10": ["stays", "stays", "stays"], "rev-vdW-DF2": ["stays", "stays", "stays but may not fill its layer"], "optB88-vdW": ["stays", "stays", "stays"]}, "Si₃N₄": {"r²SCAN+rVV10": ["stays", "stays", "stays"], "rev-vdW-DF2": ["stays", "stays", "stays"], "optB88-vdW": ["stays", "stays", "stays"], "HSE06-D3(BJ)": ["stays", "stays", "stays"], "ωB97M-V": ["stays", "stays", "stays"]}}, "log10_of_the_precursor's_uptake_on_W(110)_over_that_on_Si₃N₄": {"without the inhibitor": {"r²SCAN+rVV10": [0.0, 0.7], "rev-vdW-DF2": ["0.0 to 1.6", 2.7, 3.4], "optB88-vdW": [0.0, 0.5, 1.4]}}, "at_250_C": {"the inhibitor": "By r²SCAN+rVV10, on W(110) the inhibitor stays, and on Si₃N₄ it stays. On W(110) the layer may decompose far sooner than calculated, by a scission that wasn't searched. On Si₃N₄ H₂O removes a better-held molecule of the layer in very roughly 10^3 s (C₂H₃O₂* + H₂O → AcOH + OH*, -0.1 eV), which may only thin it, as it's crowded. What that leaves can differ from the calculated gap.", "without the inhibitor": "By r²SCAN+rVV10, on W(110) the precursor is taken up by reacting (Hf(NO₃)₄ → HfN₃O₁₀* + O* + NO*, in which further bonds part too), at about 10^4 s⁻¹. On W(110) DFT didn't search for a barrier on the way to that path's start, so the rate may be too high. On Si₃N₄ the precursor is taken up by reacting (N–H* + Hf(NO₃)₄ → N–Hf(NO₃)₃* + HNO₃), at about 10^3 s⁻¹. On Si₃N₄ that uptake is an empty site's, but most sites hold the whole molecule, and so react at about 10^2 s⁻¹. Its calculated uptake is within tenfold on the two by r²SCAN+rVV10 and optB88-vdW, but at least tenfold faster on W(110) by rev-vdW-DF2. It's over 1 s⁻¹ on both by all 3 methods."}}}